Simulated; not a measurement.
{"formula": "NbCoIrGa", "space_group": "I-4m2", "property": "optical response and colour of a metal", "method": {"name": "r²SCAN", "program": "dft", "known_error": "In our tests on 21 metals, its reflectance near 633 nm missed the measured one by 4 percentage points in the median, but by 19 to 28 in copper, TiN and AuAl₂, and in an earlier test by 38 in VN."}, "notes": ["The spectrum is that of independent particles, without local fields or spin–orbit coupling. The free electrons' damping isn't calculated, but taken as 0.1 eV. The transitions between bands are smeared by 0.1 eV, and their lifetimes, which would smooth peaks and dips, are left out.", "A reflectance is a flat surface's at normal incidence, and the colour is that of its mirror reflection in daylight. They and ε are means over polarisations. The film is free-standing and has that mean ε, and the sunlight is AM1.5G. The sphere is far smaller than the wavelength, and a value for a range is a mean over photon energy.", "The lowest plasmon is taken as the first energy at which ε₁ rises through zero with an ε₂ under 2, or under 5 if that zero is sharp. The strongest peak of energy loss can lie far higher. Over 8 eV ε₁ often grazes zero, so the plasmon can be many eV wide, and another zero could have counted. Its energy hasn't been tested against measurement.", "The remaining notes are on the crystal's structure and ground state.", "r²SCAN puts the magnetic metals Cr, Fe and Co too low in energy beside many of their compounds, so one that has been made can seem unstable, most of all where that element is among its competing phases."], "structure": {"cell": {"a": 3.934, "c": 7.225}, "sites": [["Nb", "2a", 0, 0, 0], ["Co", "2c", 0, 0.5, 0.25], ["Ir", "2d", 0, 0.5, 0.75], ["Ga", "2b", 0, 0, 0.5]], "relaxed_in": "r²SCAN", "starting_structure": "a calculated one from the Alexandria database"}, "values": {"unscreened_plasma_energy_of_free_electrons_eV": 2.44, "least_unscreened_plasma_energy_over_polarisations_eV": 1.68, "polarisation_of_plasmon_and_onset": "along c", "lowest_plasmon_eV": 16.35, "interband_onset_eV": null, "reflectance_percent": {"450 nm": 57, "550 nm": 54, "633 nm": 57, "650 nm": 58}, "permittivity_at_633_nm": {"ε1": 8.8, "ε2": 30}, "interband_ε2": {"0.5 eV": 46, "0.75 eV": 32, "1 eV": 34, "1.25 eV": 33, "1.5 eV": 30, "2 eV": 29, "3 eV": 24, "5 eV": 10}, "colour_CIELAB": {"L*": 79, "a*": 3, "b*": -2, "C*": 3}, "sunlight_absorbed_by_an_opaque_piece_percent": 43, "daylight_through_a_10_nm_film_percent": 16, "width_of_hyperbolic_range_eV": 0.0, "absorption_of_a_small_sphere_in_water_um2_per_um3": {"400 to 700 nm": 8.5, "700 to 1350 nm": 2.9}, "mean_interband_ε2_from_800_to_2500_nm": 34}, "ground_state": {"method": "r²SCAN", "program": "dft", "energy_above_hull_meV_per_atom": 80, "magnetic_order": "none"}, "notes_on_the_results": {"notes": ["The free electrons' plasma energy is 2.44 eV (1.7 across c and 3.5 along c). The plasmon is given for light polarised along c, where the crystal conducts best. That polarisation's ε₁ first rises through zero at 0.38 eV, but with an ε₂ of 98 that is too damped to count as a plasmon. The lowest zero that is sharp, or has little loss, is the plasmon at 16.35 eV.", "Up to 8 eV, the mean ε₂ of the transitions between bands has local peaks of 47 at 0.5 eV and 27 at 3.6 eV. For light polarised along c, the ε₂ of the transitions between bands is already over 1 at 0.3 eV, the lowest energy that is looked at, so no onset is given. A clear window, in which it stays under 1 just above the plasmon, is looked for only where the plasmon lies under 5 eV.", "The absorption of a small sphere of it in water has no strong, clear peak between 0.5 and 5 eV, but rises to 51 μm² per μm³ by 5 eV. The sphere's plasmon needs ε₁ near −3.5 and a small ε₂.", "From 0.43 eV to 0.70 eV, ε₁ is negative for one polarisation and positive for another, and that is the widest of several such stretches. But to count as hyperbolic it has to be larger in size than ε₂ in both, and no such range is 0.05 eV wide. Within that stretch it comes nearest at 0.60 eV, where ε is 33 + 32i across c and −6.9 + 63i along c."]}, "run_times": {"this_property": ["r²SCAN single point with independent-particle optics (4 atoms, 1,024 k-points, 65 bands, k·p interpolation between the k-points): 66 s on 4 vCPUs (AMD EPYC)."]}}